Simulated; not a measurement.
{"formula": "HfNi3", "space_group": "R-3m", "property": "Seebeck coefficient against doping and temperature", "of": {"carriers": "electrons"}, "method": {"name": "Boltzmann equation at a constant relaxation time, on HSE06's bands with spin–orbit coupling, as our own script fitted them to its levels and r²SCAN's", "program": "The DFT code and BoltzTraP2 26.3.1", "known_error": "In our tests on five undoped semimetals at 300 K, it had the wrong sign in two, and missed the measured coefficients by 8 to 79 μV/K, while it gave another, Fe₂VAl, a false gap of about 1 eV. In later tests with the DFT code on ScAs and WSi₂, whose bands overlap by over 1 eV, it had the right signs, and missed their small coefficients by up to 7 μV/K. Our only test on a doped crystal whose bands overlap by over 0.1 eV in r²SCAN was Cu₃SbSe₄, which is really a semiconductor, and there it missed measured coefficients by up to 370 μV/K."}, "notes": ["BoltzTraP2 interpolated the bands from 725 k-points that symmetry leaves distinct, and misses further points near the edges by about 2 meV.", "Each mass is that of one parabolic band with as many electrons and the same conductivity or Seebeck coefficient. Those are of the electrons alone, and count the undoped crystal's own among them.", "The values without an axis are for grains of all orientations side by side.", "While one sign of carrier conducts, the coefficient depends on how the relaxation time changes with energy, and not on its length. The second set of values has scattering in proportion to the density of states, which in doped crystals missed measurements by more, nearly always falling short, and sometimes had the wrong sign. Among undoped semimetals it had the measured sign in CoSi, NbP, NbAs, TaAs and ScAs, but on r²SCAN's bands not in Fe₂VAl.", "Doping only moves the Fermi level in the static crystal's bands, which is crude at 10²¹ per cm³. Phonon drag and polarons are left out, and whether the crystal can be so doped or so heated isn't calculated."], "caution": "Some of these results are doubtful; see the notes after them.", "values": {"net_doping_per_cm3": [1e+18, 1e+19, 1e+20, 1e+21], "seebeck_coefficient_microvolt_per_K": {"300 K": [-9, -9, -9, -6], "600 K": [-5, -6, -6, -6], "900 K": [5, 5, 4, 0]}, "seebeck_coefficient_with_scattering_by_density_of_states_microvolt_per_K": {"300 K": [52, 52, 49, 32], "600 K": [108, 108, 107, 89], "900 K": [109, 109, 111, 113]}, "seebeck_coefficient_by_axis_microvolt_per_K": {"a": {"300 K": [2, 2, 2, 1], "600 K": [9, 9, 9, 5], "900 K": [20, 20, 19, 13]}, "c": {"300 K": [-23, -23, -23, -14], "600 K": [-27, -27, -27, -21], "900 K": [-17, -17, -18, -18]}}, "conductivity_over_relaxation_time_1e18_per_ohm_m_s": {"300 K": [130, 130, 130, 140], "600 K": [130, 130, 130, 140], "900 K": [140, 140, 140, 140]}, "conductivity_over_relaxation_time_by_axis_1e18_per_ohm_m_s": {"a": {"300 K": [110, 110, 110, 110], "600 K": [120, 120, 120, 110], "900 K": [120, 120, 120, 120]}, "c": {"300 K": [170, 170, 170, 200], "600 K": [160, 160, 170, 180], "900 K": [160, 160, 160, 180]}}, "undoped_seebeck_coefficient_microvolt_per_K": {"300 K": -9, "600 K": -5, "900 K": 5}, "undoped_seebeck_coefficient_with_scattering_by_density_of_states_microvolt_per_K": {"300 K": 52, "600 K": 108, "900 K": 109}, "undoped_seebeck_coefficient_by_axis_microvolt_per_K": {"a": {"300 K": 2, "600 K": 9, "900 K": 20}, "c": {"300 K": -23, "600 K": -27, "900 K": -17}}, "undoped_conductivity_over_relaxation_time_1e18_per_ohm_m_s": {"300 K": 130, "600 K": 130, "900 K": 140}, "undoped_conductivity_over_relaxation_time_by_axis_1e18_per_ohm_m_s": {"a": {"300 K": 110, "600 K": 120, "900 K": 120}, "c": {"300 K": 170, "600 K": 160, "900 K": 160}}, "undoped_carriers_of_each_sign_per_cm3": {"300 K": 1.1e+21, "600 K": 1.1e+21, "900 K": 1.2e+21}, "fermi_level_above_the_conduction_band_bottom_eV": {"300 K": [0.12, 0.12, 0.12, 0.17], "600 K": [0.1, 0.1, 0.11, 0.16], "900 K": [0.08, 0.08, 0.08, 0.14]}, "conductivity_mass_in_electron_masses": {"300 K": [0.72, 0.72, 0.73, 0.89], "600 K": [0.86, 0.87, 0.88, 1.0], "900 K": [1.0, 1.0, 1.0, 1.2]}, "seebeck_mass_in_electron_masses": {"300 K": [2.4, 2.4, 2.4, 2.0], "600 K": [2.2, 2.2, 2.2, 2.0], "900 K": [2.0, 2.0, 2.0, 1.8]}, "highest_power_factor_over_relaxation_time_1e10_W_per_m_K2_s": {"300 K": 1.1, "600 K": 0.64}, "doping_at_that_power_factor_per_cm3": {"300 K": 1e+17, "600 K": 7e+20}, "seebeck_coefficient_at_that_power_factor_microvolt_per_K": {"300 K": -9, "600 K": -7}, "overlap_of_these_bands_eV": 0.76}, "structure": {"cell": {"a": 5.235, "c": 19.082}, "sites": [["Hf", "3a", 0, 0, 0], ["Hf", "6c", 0, 0, 0.2185], ["Ni", "9e", 0.5, 0, 0], ["Ni", "18h", 0.1551, 0.8449, 0.5567]], "relaxed_in": "r²SCAN", "starting_structure": "a calculated one from the Materials Project"}, "ground_state": {"method": "r²SCAN", "program": "dft", "energy_above_hull_meV_per_atom": 0, "magnetic_order": "none"}, "notes_on_the_results": {"notes": ["The bands are r²SCAN's, corrected by a fit to HSE06's own levels at 47 k-points. Near the edges the fit misses a point that is left out of it by about 17 meV, on average.", "The bands have an overlap of 0.76 eV, against an overlap of 0.59 eV in r²SCAN with spin–orbit coupling. A narrow gap or an overlap can change much with the method, and these results with it. HSE06 was made self-consistent on a thin k-mesh, which can widen a narrow gap by about 0.05 eV.", "Within 0.3 eV of their bottom, the conduction bands have minima at a point near k = (0.15, 0.15, 0) (6 valleys). Here k is in the reciprocal axes of the conventional cell. Valleys with a barrier of under 15 meV between them count as one.", "If the real crystal has a gap, even HSE06 may leave it too narrow or closed, since the structure was relaxed without one, which can move the bonds that set it.", "The undoped crystal's own electrons and holes change the coefficient by 10 μV/K or more up to 10²¹ per cm³ at 300 K, up to 10²¹ at 600 K and up to 10²¹ at 900 K, and the second set's often at heavier doping and lower temperature too. Those values, of which some even have their sign reversed, hang on the overlap, and on giving electrons and holes the same relaxation time.", "The undoped values hang on the overlap, and the coefficient above all on the assumption that electrons and holes have the same relaxation time. At 300 and 600 K the two sets disagree even in its sign, so the bands alone don't settle it.", "The highest power factor is sought among the dopings of 10¹⁷ to 10²¹ per cm³ that give the coefficient the carriers' own sign, and leave the Fermi level within 0.5 eV of the overlap. At 300 K it is still rising at one of those limits. At 900 K there is no such doping. At 300 and 600 K its coefficient is under 100 μV/K in size, so the carriers' own conduction of heat would leave a poor thermoelectric."]}, "run_times": {"this_property": ["r²SCAN+SOC single point with band energies, 19 runs (12 atoms, 432 k-points): from 28 s (bands at 53 k-points) to 50 s (bands at 65 k-points) on 16 vCPUs (AMD EPYC), summing to 12 min.", "Gaussian-process model of a hybrid's correction to the bands, 4 runs: 1 to 3 s each on 4 vCPUs (AMD EPYC), summing to 8 s.", "HSE06+SOC single point with band energies, 7 runs (12 atoms, 25 k-points, bands at 6 k-points, light settings): 66 s to 1.9 min each on 32 vCPUs (AMD EPYC), summing to 9.8 min.", "BoltzTraP2, band interpolation and Boltzmann transport (12 atoms, 17 bands, 725 irreducible k-points): 26 s on 4 vCPUs (AMD EPYC).", "BoltzTraP2, band interpolation and search for valleys (12 atoms, 17 bands, 725 irreducible k-points): 16 s on 4 vCPUs (AMD EPYC).", "Together these used 8.5 vCPU-hours."]}}